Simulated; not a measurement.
{"formula": "SrBi2Ta2O9", "space_group": "Cmc2_1", "property": "surface energy and band edges", "of": {"face": "(1 1 0)", "termination": "O, with BiO at 0.94 Å and TaO at 1.42 Å beneath it as cut"}, "method": {"name": "r²SCAN on a slab, with HSE06 for the band edges that are marked so", "program": "dft", "known_error": "In our tests on ten faces, ionisation energies were on average 0.4 eV off in HSE06 and 0.8 in r²SCAN, and up to 1.1 and 1.7 too low (MgO), and seven faces' affinities 0.3 and 0.4 eV off on average, and up to 0.9 and 1.2; the surface energy is untested."}, "notes": ["The band edges are the crystal's own, and leave out the face's states in the gap.", "The cut isn't flat, but goes round some atoms.", "The cut breaks 8.4 Sr–O (2.53 to 2.77 Å), 5.6 Bi–O (2.25 to 2.65 Å) and 5.6 Ta–O (2.01 Å) bonds per nm², for the two new faces together.", "The slab is bare and stoichiometric. A learned potential (PET-OMat) chose its cut and starting positions, from which r²SCAN relaxed it, with its middle held. A reconstruction may have been missed.", "The values leave out spin–orbit coupling."], "structure": {"cell": {"a": 25.135, "b": 5.552, "c": 5.558}, "sites": [["Sr", "4a", 0, 0.2479, 0], ["Bi", "8b", 0.1999, 0.2819, 0.0868], ["Ta", "8b", 0.0833, 0.2521, 0.497], ["O", "4a", 0, 0.2068, 0.4828], ["O", "8b", 0.0675, 0.491, 0.7453], ["O", "8b", 0.0836, 0.0133, 0.2252], ["O", "8b", 0.1567, 0.3169, 0.4772], ["O", "8b", 0.2502, 0.0203, 0.2955]], "relaxed_in": "r²SCAN", "starting_structure": "a measured one from the Crystallography Open Database", "slab": {"atoms": 84, "thickness_A": 16.3, "surface_cell": {"a": 5.56, "b": 12.87, "gamma": 90.0}}}, "values": {"surface_energy_J_per_m2": 1.15, "ionisation_energy_eV": 6.87, "electron_affinity_eV": 3.93, "ionisation_energy_hse06_eV": 7.44, "electron_affinity_hse06_eV": 3.66, "gap_at_face_eV": 2.62, "filled_surface_states_above_valence_top_eV": 0.32, "tensile_surface_stress_averaged_over_directions_N_per_m": -0.2, "outer_atoms_move_out_from_slab_middle_A": {"O": -0.32}}, "measured": ["Measured on SrBi2Ta2O9 (Cmc21): electron affinity 3.4 eV (film, XPS)."], "ground_state": {"method": "r²SCAN", "program": "dft", "energy_above_hull_meV_per_atom": 0, "magnetic_order": "none"}, "notes_on_the_results": {"notes": ["Another cut of this face gives 1.15 J/m².", "The remaining notes are on the crystal's structure and ground state.", "Without spin–orbit coupling, a wide gap in r²SCAN of an oxide of Bi is typically within about 10% of the measured edge of absorption."]}, "run_times": {"this_property": ["The learned potential PET-OMat, first guess at the structure, which DFT may not use (28 atoms): 12 s on 4 vCPUs (AMD EPYC).", "The learned potential PET-OMat, screening and relaxations of candidate slabs, 5 runs: from 1.7 min (at most 128 atoms, 1 face) to 11 min (at most 128 atoms, 13 faces) on 16 vCPUs (AMD EPYC), summing to 24 min.", "r²SCAN relaxation in a fixed cell, 6 runs (cell with vacuum): from 48 s (28 atoms, 9 k-points, 8 steps) to 16 min (84 atoms, 6 k-points, 13 steps) on 16 vCPUs, summing to 48 min.", "r²SCAN single point, 7 runs (cell with vacuum): from 34 s (56 atoms, 16 k-points) to 9.6 min (140 atoms, 6 k-points) on 16 vCPUs, summing to 23 min.", "r²SCAN single point, 8 runs: from 40 s (28 atoms, 40 k-points) to 1.9 min (56 atoms, 3 k-points, cell with vacuum) on 4 vCPUs (Intel Xeon), summing to 8.8 min.", "r²SCAN single point with band energies, 3 runs (cell with vacuum): from 3.5 min (56 atoms, 16 k-points, bands at 28 k-points) to 10 min (84 atoms, 8 k-points, bands at 18 k-points) on 16 vCPUs, summing to 19 min.", "r²SCAN single point with band energies (28 atoms, 36 k-points, bands at 1 k-point): 37 s on 4 vCPUs (Intel Xeon).", "HSE06 single point, 4 runs: from 96 s (28 atoms, 36 k-points) to 47 min (56 atoms, 3 k-points, cell with vacuum) on 16 vCPUs, summing to 67 min.", "Together these used 49 vCPU-hours.", "These runs were for 5 cuts of its faces together."]}}